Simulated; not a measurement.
{"formula": "InVO4", "space_group": "I4_1/amd", "property": "band gap under pressure", "method": {"name": "r²SCAN, from cells of slightly less and more volume with the shape and atoms relaxed, at 0 K", "program": "dft", "known_error": "In our tests of r²SCAN on nine mostly stiff crystals without moments, the gap's dE/d ln V was on average 1.0 eV from the measured one and its dE/dP 7 meV per GPa, though a soft crystal's error per GPa can be many times that."}, "notes": ["The remaining notes are on the crystal's structure and ground state.", "In our tests on thirteen oxides of pentavalent V, the gap in r²SCAN was from 13% narrower than the measured one to 30% wider, and more often wider."], "caution": "Some of these results are doubtful; see the notes after them.", "structure": {"origin_choice": 2, "cell": {"a": 6.807, "c": 6.33}, "sites": [["In", "4a", 0, 0.75, 0.125], ["V", "4b", 0, 0.25, 0.375], ["O", "16h", 0, 0.0551, 0.2051]], "relaxed_in": "r²SCAN", "starting_structure": "a calculated one from the Open Quantum Materials Database"}, "values": {"gap_slope_with_pressure_meV_per_GPa": 22.4, "gap_slope_with_log_volume_eV": -3.76, "least_direct_gap_slope_with_log_volume_eV": -3.76, "hydrostatic_bulk_modulus_GPa": 168}, "measured": ["Measured on InVO4 (CrVO4-type, Cmcm): bulk modulus 69 GPa.", "Measured on InVO4 (Cmcm): bulk modulus 69 GPa (powder, synchrotron X-ray diffraction in a diamond-anvil cell).", "Measured on InVO4 (phase II): pressure slope of the gap 13.5 meV/GPa (optical absorption)."], "ground_state": {"method": "r²SCAN", "program": "dft", "energy_above_hull_meV_per_atom": 61, "band_gap_eV": 3.01, "magnetic_order": "none"}, "notes_on_the_results": {"notes": ["With 2% less and more volume (steps of 0.02 in ln V), and the shape and atoms relaxed, the pressure changes by +3.52 and −3.19 GPa, which is a bulk modulus of 168 GPa. Each 1% of volume changes a by 0.33% and c by 0.35%.", "The r²SCAN gap changes by +75 meV when squeezed and by −76 meV when stretched, so dE/d ln V is −3.76 eV and dE/dP is 22.4 meV per GPa.", "The gap stays direct, so the least direct gap has nearly the same slope.", "Its elastic constants didn't settle whether the structure is mechanically stable, and these results are for it with its symmetry kept.", "The remaining notes are on the crystal's structure and ground state.", "The crystal lies 61 meV per atom above another structure of this formula, a measured one (COD 2106117) in space group Cmcm."]}, "run_times": {"this_property": ["r²SCAN relaxation in a fixed cell, 5 runs (12 atoms, 256 k-points): from 5 s (1 step) to 10 s (4 steps) on 16 vCPUs (AMD EPYC), summing to 37 s.", "r²SCAN single point with band energies, 3 runs (12 atoms, 4×4×4 k-mesh, bands at 38 k-points): 9 s each on 4 vCPUs (AMD EPYC), summing to 27 s.", "Together these used 12 vCPU-minutes."]}}